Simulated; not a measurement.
{"formula": "Ba5PdSe4", "space_group": "I4/mmm", "property": "effective masses", "method": {"name": "r²SCAN+rVV10 without spin–orbit coupling or phonons, as the bare bands' conductivity masses, averaged over each edge's carriers at 300 K", "program": "The DFT code and BoltzTraP2 26.3.1", "known_error": "In our tests against HSE06 with spin–orbit coupling, r²SCAN's mean masses were 8% off for the electrons of 12 semiconductors and 13% off for the holes of nine, which were mostly too light."}, "notes": ["A carrier's mass is the harmonic mean over directions.", "The distance to the next band is the least at one k-point, among the states within 0.1 eV of the edge.", "Values are capped at 50 mₑ. A heavier mass is only rough, and the interpolation's noise can make it far too light.", "Coordinates of k are in the reciprocal axes of the conventional cell."], "caution": "The crystal's structure or ground state is in some doubt; see the notes after the results.", "values": {"electron_mass_mₑ": 0.25, "electron_masses_by_direction_mₑ": {"in the ab plane": 0.17, "along c": "over 50"}, "electron_density_of_states_mass_mₑ": 1.0, "effective_density_of_conduction_states_at_300_K_per_cm3": 2.6e+19, "conduction_bottom_at": "zone-boundary point k = (0.5, 0, 0.5)", "distance_to_the_next_conduction_band_eV": 0.86, "hole_mass_mₑ": 0.28, "hole_masses_by_direction_mₑ": {"in the ab plane": 0.19, "along c": "over 50"}, "hole_density_of_states_mass_mₑ": 1.1, "effective_density_of_valence_states_at_300_K_per_cm3": 3.1e+19, "valence_top_at": "zone-boundary point k = (0.5, 0, 0.5)", "distance_to_the_next_valence_band_eV": 1.34}, "structure": {"cell": {"a": 4.653, "c": 32.87}, "sites": [["Ba", "2a", 0, 0, 0], ["Ba", "4e", 0, 0, 0.1998], ["Ba", "4e", 0, 0, 0.4013], ["Pd", "2b", 0, 0, 0.5], ["Se", "4e", 0, 0, 0.0997], ["Se", "4e", 0, 0, 0.3006]], "relaxed_in": "r²SCAN+rVV10", "starting_structure": "a calculated one from the Alexandria database"}, "ground_state": {"method": "r²SCAN+rVV10", "program": "dft", "energy_above_hull_meV_per_atom": 43, "magnetic_order": "none"}, "notes_on_the_results": {"notes": ["Electrons, whose edge lies at the zone-boundary point k = (0.5, 0, 0.5): 0.17 mₑ in the ab plane and 430 along c, with a harmonic mean of 0.25. Their density-of-states mass, with all bands and valleys, is 1.03 mₑ. At the edge's own wavevector, the next band lies 0.95 eV higher. Among the states within 0.1 eV of the edge, that vertical distance falls to about 0.86 eV.", "Holes, whose edge lies at the zone-boundary point k = (0.5, 0, 0.5): 0.19 mₑ in the ab plane and 130 along c, with a harmonic mean of 0.28. Their density-of-states mass, with all bands and valleys, is 1.15 mₑ. At the edge's own wavevector, the next band lies 1.43 eV lower. Among the states within 0.1 eV of the edge, that vertical distance falls to about 1.34 eV.", "The remaining notes are on the crystal's structure and ground state.", "At its size, the gap in r²SCAN+rVV10 is typically 20 to 40% too narrow, by our tests, and can be under half the real one."]}, "run_times": {"this_property": ["r²SCAN+rVV10 single point with band energies, 2 runs (10 atoms, 81 k-points): 9 s (bands at 2 k-points) and 17 s (bands at 30 k-points) on 4 vCPUs (AMD EPYC).", "r²SCAN+rVV10 single point with band energies, 5 runs (10 atoms, 81 k-points): from 11 s (bands at 113 k-points) to 29 s (bands at 320 k-points) on 16 vCPUs (AMD EPYC), summing to 99 s.", "BoltzTraP2, band interpolation and Boltzmann transport (10 atoms, 2 bands, 391 irreducible k-points): 11 s on 4 vCPUs (AMD EPYC).", "Together these used 29 vCPU-minutes."]}}